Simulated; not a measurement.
{"formula": "CdInBr3", "space_group": "Pnma", "property": "orbital make-up of the electronic states", "method": {"name": "r²SCAN+rVV10, with Löwdin's projections of the states", "program": "our DFT code", "known_error": "In our tests on 61 crystals, our DFT code and VASP agreed within 0.05 eV on a centre and 1 point on a share nine times in ten, but another choice of orbitals often changes a share by 10 to 60% of itself, and typically moves a centre by 0.1 eV, or by 0.3 for an early metal's d and 0.7 for a metal's p."}, "notes": ["Our DFT code projects the states on free atoms' orbitals, made orthogonal by Löwdin's method, and our own script averages over energy, so counts and shares are approximate.", "A shell's centre is the mean energy of the middle 80% of its filled states, over all its element's atoms, and its marks are the means around their 10% and 90% points. Its count includes its share of the bonds, so a formally empty shell has one too.", "In our tests against measurement (in arXiv:1505.05245 and arXiv:2007.11150), r²SCAN put the d states of Zn and Cd 1.6 to 3.2 eV too high.", "Energies are from the valence-band top, and states are counted down to −17 eV. A shell may have gaps between its marks, so its centre is a mean and needn't be a level. Weight in a distant band can pull a mark far out, and the centre too.", "The shares of the highest filled and the lowest empty state are means over any states that are degenerate with them. Those within 0.3 eV can differ, since a flatter band nearby can outweigh that state.", "The rest of the states lies in shells that aren't named, such as most elements' outer s, or in no orbital, as between the atoms. Most metals' empty p shells aren't projected on, so their neighbours' counts and shares take in part of that weight.", "These states are calculated without spin–orbit coupling, which would split Br 4p and In 5p.", "The remaining notes are on the crystal's structure and ground state.", "The gap of a halide in r²SCAN+rVV10 is typically 25 to 35% too narrow, by our tests."], "structure": {"cell": {"a": 9.42, "b": 4.086, "c": 15.302}, "sites": [["Cd", "4c", 0.167, 0.25, 0.0558], ["In", "4c", 0.4547, 0.25, 0.8236], ["Br", "4c", 0.0237, 0.25, 0.8941], ["Br", "4c", 0.1639, 0.25, 0.4932], ["Br", "4c", 0.2893, 0.25, 0.2148]], "relaxed_in": "r²SCAN+rVV10", "starting_structure": "a calculated one from the Materials Project"}, "values": {"filled_shells": {"Cd 4d": {"electrons_per_atom": 10.0, "centre_eV": -8.35, "lower_mark_eV": -8.5, "upper_mark_eV": -8.2}, "In 5s": {"electrons_per_atom": 1.9, "centre_eV": -2.54, "lower_mark_eV": -4.9, "upper_mark_eV": -0.5}, "In 5p": {"electrons_per_atom": 0.9, "centre_eV": null, "lower_mark_eV": null, "upper_mark_eV": -1.7}, "Br 4p": {"electrons_per_atom": 5.5, "centre_eV": -2.72, "lower_mark_eV": -4.6, "upper_mark_eV": -1.4}}, "shares_within_0.3_eV_of_the_valence_band_top_percent": {"Br 4p": 51, "In 5s": 45, "In 5p": 2, "the rest": 2}, "shares_within_0.3_eV_of_the_conduction_band_bottom_percent": {"In 5p": 63, "Br 4p": 11, "In 5s": 1, "the rest": 25}, "shares_of_the_highest_filled_state_percent": {"Br 4p": 48, "In 5s": 46, "In 5p": 3, "the rest": 2}, "shares_of_the_lowest_empty_state_percent": {"In 5p": 81, "Br 4p": 8, "the rest": 11}}, "ground_state": {"method": "r²SCAN+rVV10", "program": "our DFT code", "energy_above_hull_meV_per_atom": 0, "magnetic_order": "none"}, "notes_on_the_results": {"notes": ["Part of In 5p lies far down, among the s bands, which pull its lower mark down to −15.0 eV, and can pull its centre too, which comes out at −5.02 eV, so neither is given as a value."]}, "run_times": {"this_property": ["Our DFT code, r²SCAN+rVV10 single point with density of states (20 atoms, 54 k-points, 336-point k-mesh for the density of states): 56 s on 16 vCPUs (AMD EPYC)."]}}